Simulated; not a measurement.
{"formula": "Cs2RbLaF6", "space_group": "P2_1/c", "property": "electric field gradients and quadrupole couplings", "method": {"name": "r²SCAN", "program": "dft", "known_error": "In our tests on 74 crystals, 83 quadrupole couplings of various elements lay typically 10% from the measured ones, and within 25% four times in five, though small ones can be far off."}, "notes": ["The gradients are for atoms at rest. Vzz is the tensor's principal value of largest size. A coupling is the size of eQVzz/h, for the isotope's tabulated quadrupole moment Q (Stone, IAEA, INDC(NDS)-0833, 2021). A site's number counts its element's sites in the structure's order.", "The remaining notes are on the crystal's structure and ground state.", "The gap of a halide in r²SCAN is typically 25 to 35% too narrow, by our tests."], "values": {"sites": {"Cs": {"Vzz_1e21_V_per_m2": -4.52, "asymmetry": 0.41, "isotope": "133Cs", "quadrupole_coupling_size_MHz": 0.375, "highest_NQR_line_MHz": 0.079}, "Rb": {"Vzz_1e21_V_per_m2": -1.35, "asymmetry": 0.56, "isotope": "87Rb", "quadrupole_coupling_size_MHz": 4.37, "highest_NQR_line_MHz": 2.3}, "La": {"Vzz_1e21_V_per_m2": 2.88, "asymmetry": 0.26, "Vzz_axis": "at 54° to its shortest bond (to F)", "isotope": "139La", "quadrupole_coupling_size_MHz": 14.4, "highest_NQR_line_MHz": 3.05}, "F1": {"Vzz_1e21_V_per_m2": 0.51, "asymmetry": 0.7}, "F2": {"Vzz_1e21_V_per_m2": 0.42, "asymmetry": 0.3}, "F3": {"Vzz_1e21_V_per_m2": -0.23, "asymmetry": 0.25}}}, "structure": {"cell": {"a": 6.924, "b": 7.071, "c": 11.96, "beta": 125}, "sites": [["Cs", "4e", 0.2354, 0.0416, 0.7484], ["Rb", "2a", 0, 0, 0], ["La", "2d", 0.5, 0, 0.5], ["F", "4e", 0.1892, 0.1892, 0.4572], ["F", "4e", 0.2583, 0.7361, 0.4446], ["F", "4e", 0.3645, 0.039, 0.2726]], "relaxed_in": "r²SCAN", "starting_structure": "a calculated one from the Alexandria database"}, "ground_state": {"method": "r²SCAN", "program": "dft", "energy_above_hull_meV_per_atom": 23, "magnetic_order": "none"}, "run_times": {"this_property": ["r²SCAN single point with electric field gradients (20 atoms, 90 k-points): 9 s on 16 vCPUs (AMD EPYC)."]}}